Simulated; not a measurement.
{"material": "amorphous Si₈₉C₁₁ at 2.490 g/cm³", "family": "covalent amorphous films", "design": {"base": "Si", "second": "C", "second_percent": 11, "third": null, "third_percent": 0, "fourth": null, "fourth_percent": 0, "packing": 105}, "nominal_atomic_percent": {"C": 11.0, "Si": 89.0}, "method": "One cell of this glass, which learned potentials quenched from the melt and DFT then relaxed. One cell's values scatter about the glass's. Springs hindered gas molecules from forming while it was hot, and where there is Si they also hinder any O from bonding to C or H. The density is an input. So fast a quench leaves far more dangling bonds than a real film has, and the composition may really crystallise or unmix. VASP then calculated the cells in r²SCAN+rVV10 at one k-point, without spin. A cell counts as relaxed if no force is over 0.15 eV/Å. A learned potential proposes how the ions follow a strain or a field, and directions in which it slides are pinned. That can leave one cell's modulus a fifth too high. The moduli are Voigt's averages, an upper bound. Neighbours are counted within 0.4 Å of the sum of their covalent radii but not across four-membered rings, and their means are over the atoms other than hydrogen. The mean bond length averages each kind of bond's median, and leaves out bonds to hydrogen. The formation energy is from the elements' crystals and molecules, whose runs had their own cutoff and k-meshes, with no correction. The electrons' responses are plain r²SCAN's. The spectrum is of independent electrons on a finer mesh, with the empty bands raised by HSE06's shift. The index is at 633 nm, from ε∞ in a finite field, with that spectrum's dispersion. A defect's absorption can pull a cell's index below √ε∞.", "check_against_measurements": {"summary": "Against measurements on deposited films, at their measured densities, this method's mean error, and its root-mean-square error in a change, were: Young's modulus 15% high and 31% (9 cases, and 4 with no value); index 31% high and 76% (10 cases, and 7 with no value); dielectric constant κ 4% low and 23% (13 cases, and 1 with no value). Over amorphous materials of all sorts, they were 1% high and 2% for 50 bond lengths, and 1% high and 13% for 53 coordination numbers. The index did no better than predicting no change. No formation energy or thermal conductivity was compared.", "properties": {"Young's modulus": {"bar": "missed, with an error in a change of 31%, against a bar of 22% and 143% for predicting no change", "least_change_taken_as_resolved": "37%"}, "dielectric constant κ": {"bar": "missed, with an error in a change of 23%, against a bar of 15% and 40% for predicting no change", "least_change_taken_as_resolved": "27%"}, "mean bond length": {"bar": "missed, with an error in a change of 2.7% among films, against a bar of 2% and 22% for predicting no change", "least_change_taken_as_resolved": "4%"}, "mean coordination number": {"bar": "missed, with an error in a change of 13% (15% among films), against a bar of 10% and 69% for predicting no change", "least_change_taken_as_resolved": "17%"}}, "failed": {"refractive index": "an error in a change of 76%, against a bar of 3.5% and 18% for predicting no change"}}, "atoms_in_the_cell": {"C": 11, "Si": 89}, "density_g_per_cm3": 2.49, "youngs_modulus_gpa": 135.643, "mean_coordination": 3.98, "mean_bond_length_angstrom": 2.257, "formation_energy_ev_per_atom": 0.268, "pressure_gpa": 0.998, "bulk_modulus_gpa": 87.61, "shear_modulus_gpa": 54.609, "failures": [], "structure_from_the_learned_potential": {"cubic_cell_side_angstrom": 12.062, "positions_angstrom": {"C": [[1.472, 11.989, 2.939], [3.012, 2.43, 3.817], [3.031, 3.612, 10.668], [1.62, 2.196, 1.095], [4.163, 0.457, 1.529], [0.668, 4.204, 3.406], [5.806, 3.628, 4.087], [11.004, 3.404, 0.976], [4.31, 3.55, 1.393], [3.486, 5.638, 3.427], [1.606, 5.194, 0.856]], "Si": [[0.689, 7.654, 3.158], [0.745, 0.836, 7.695], [1.273, 0.836, 11.855], [10.318, 11.863, 1.078], [2.17, 11.332, 4.542], [2.627, 3.628, 0.479], [1.876, 7.684, 8.539], [0.566, 9.11, 1.338], [2.381, 9.902, 8.9], [6.24, 4.031, 7.726], [5.572, 8.93, 11.658], [6.402, 1.994, 3.609], [2.611, 8.721, 0.466], [7.877, 1.04, 9.734], [4.192, 3.862, 3.294], [0.187, 2.815, 2.185], [6.466, 2.117, 11.377], [11.807, 4.872, 6.541], [11.2, 4.887, 4.256], [1.499, 7.912, 5.295], [10.108, 10.284, 8.171], [9.198, 3.864, 3.568], [10.578, 6.997, 3.434], [9.464, 10.195, 11.638], [3.89, 5.347, 10.65], [6.383, 10.174, 8.295], [7.483, 5.232, 9.597], [0.219, 1.666, 9.815], [4.088, 10.319, 5.524], [1.46, 3.67, 9.559], [7.864, 5.109, 6.469], [8.35, 10.791, 9.652], [0.51, 7.271, 10.36], [0.113, 7.124, 7.006], [4.242, 2.094, 10.544], [10.044, 1.954, 0.296], [11.958, 1.632, 5.653], [2.769, 1.78, 7.18], [9.704, 1.851, 6.122], [3.614, 6.558, 5.106], [7.341, 4.223, 11.881], [4.474, 1.106, 8.484], [5.22, 5.046, 0.595], [1.973, 3.973, 7.125], [0.378, 10.678, 7.935], [6.62, 1.631, 7.803], [3.562, 10.087, 10.94], [9.947, 2.078, 10.101], [5.381, 1.912, 1.421], [9.399, 11.635, 6.439], [11.753, 5.157, 10.104], [5.487, 12.053, 4.725], [8.027, 6.894, 7.905], [9.751, 3.942, 7.18], [0.607, 10.089, 5.663], [1.721, 5.602, 2.675], [11.799, 4.947, 0.339], [9.407, 8.417, 4.937], [9.684, 4.268, 9.458], [4.066, 5.063, 6.951], [7.177, 8.636, 4.216], [2.239, 6.552, 11.777], [8.675, 1.689, 4.031], [4.742, 6.589, 2.344], [11.95, 0.82, 3.487], [7.062, 11.698, 6.521], [5.238, 8.278, 5.521], [10.458, 10.488, 4.71], [0.522, 11.364, 1.428], [9.966, 8.116, 7.233], [11.093, 8.463, 11.786], [4.467, 8.855, 1.76], [4.176, 10.934, 7.864], [6.473, 6.709, 11.236], [7.27, 10.455, 2.68], [4.997, 11.115, 2.53], [5.932, 7.953, 7.756], [1.484, 3.127, 4.683], [7.191, 4.778, 4.273], [9.142, 3.795, 1.298], [7.644, 9.344, 0.684], [10.28, 6.702, 1.08], [7.981, 7.029, 0.933], [3.484, 1.161, 5.108], [4.044, 6.634, 8.644], [3.538, 0.212, 11.792], [9.255, 11.698, 3.091], [6.945, 6.689, 3.008], [2.63, 1.262, 2.362]]}}, "structure_relaxed_by_dft": {"cubic_cell_side_angstrom": 12.062, "positions_angstrom": {"C": [[1.449, 12.052, 2.994], [3.039, 2.461, 3.82], [3.027, 3.617, 10.649], [1.606, 2.208, 1.093], [4.159, 0.45, 1.547], [0.683, 4.225, 3.385], [5.822, 3.624, 4.041], [10.951, 3.439, 0.985], [4.309, 3.568, 1.368], [3.492, 5.653, 3.407], [1.593, 5.204, 0.822]], "Si": [[0.734, 7.688, 3.173], [0.706, 0.834, 7.668], [1.272, 0.833, 11.853], [10.319, 11.896, 1.148], [2.144, 11.367, 4.597], [2.613, 3.629, 0.465], [1.886, 7.628, 8.507], [0.61, 9.154, 1.358], [2.351, 9.874, 8.877], [6.263, 3.945, 7.675], [5.558, 8.929, 11.788], [6.415, 2.003, 3.528], [2.63, 8.719, 0.446], [7.859, 1.033, 9.76], [4.201, 3.873, 3.264], [0.167, 2.839, 2.177], [6.458, 2.216, 11.347], [11.697, 4.655, 6.508], [11.178, 4.856, 4.232], [1.49, 7.857, 5.349], [10.067, 10.207, 8.219], [9.193, 3.823, 3.518], [10.624, 7.0, 3.474], [9.502, 10.249, 11.678], [3.886, 5.367, 10.65], [6.352, 10.149, 8.275], [7.477, 5.023, 9.53], [0.22, 1.66, 9.8], [4.089, 10.303, 5.485], [1.453, 3.682, 9.525], [7.819, 5.121, 6.441], [8.303, 10.774, 9.697], [0.459, 7.298, 10.324], [0.093, 6.942, 6.999], [4.226, 2.092, 10.529], [10.038, 1.94, 0.283], [11.901, 1.868, 5.743], [2.75, 1.783, 7.198], [9.612, 1.779, 6.17], [3.638, 6.495, 5.128], [7.26, 4.431, 11.813], [4.452, 1.074, 8.485], [5.161, 5.081, 0.574], [1.99, 3.98, 7.033], [0.331, 10.672, 7.972], [6.614, 1.57, 7.793], [3.591, 10.077, 10.908], [9.958, 2.032, 10.088], [5.372, 1.916, 1.369], [9.388, 11.56, 6.469], [11.722, 5.165, 10.071], [5.494, 0.049, 4.748], [7.959, 6.814, 8.024], [9.623, 3.888, 7.16], [0.609, 10.052, 5.704], [1.716, 5.623, 2.638], [11.781, 4.965, 0.321], [9.423, 8.363, 5.012], [9.675, 4.206, 9.434], [4.12, 4.994, 6.973], [7.202, 8.577, 4.266], [2.2, 6.561, 11.717], [8.656, 1.657, 4.04], [4.756, 6.613, 2.328], [11.941, 0.896, 3.565], [7.045, 11.653, 6.503], [5.241, 8.235, 5.521], [10.467, 10.441, 4.741], [0.521, 11.409, 1.467], [9.944, 8.001, 7.328], [11.133, 8.521, 11.796], [4.425, 8.879, 1.833], [4.138, 10.912, 7.835], [7.24, 7.58, 10.888], [7.245, 10.387, 2.725], [5.002, 11.11, 2.581], [5.908, 7.925, 7.769], [1.574, 3.266, 4.713], [7.206, 4.773, 4.252], [9.038, 3.709, 1.246], [7.742, 9.307, 0.741], [10.362, 6.773, 1.12], [8.066, 6.965, 0.932], [3.488, 1.188, 5.124], [4.061, 6.595, 8.646], [3.525, 0.2, 11.782], [9.224, 11.635, 3.132], [6.966, 6.681, 2.989], [2.631, 1.297, 2.378]]}}, "run_times": ["melt and quenches on learned NEPs in LAMMPS, and an anneal on PET-MAD-S 1.6, 6 runs (100 atoms): 2,703 to 3,887 s each on 4 vCPUs (AMD EPYC, Intel Xeon).", "r²SCAN+rVV10 relaxation in VASP, 6 runs (100 atoms): 352 to 1,678 s each on 16 vCPUs (AMD EPYC, Intel Xeon).", "r²SCAN response to a field in VASP, 2 runs (100 atoms): 1,464 to 2,210 s each on 16 vCPUs (AMD EPYC, Intel Xeon).", "r²SCAN+rVV10 force constants in VASP, 2 runs (100 atoms): 431 to 1,082 s each on 16 vCPUs (AMD EPYC).", "r²SCAN+rVV10 elastic constants in VASP, 6 runs (100 atoms): 597 to 1,738 s each on 16 vCPUs (AMD EPYC).", "HSE06 levels in VASP, 4 runs (100 atoms): 67 to 183 s each on 16 vCPUs (AMD EPYC).", "r²SCAN optical spectrum in VASP, 4 runs (100 atoms): 329 to 742 s each on 16 vCPUs (AMD EPYC, Intel Xeon).", "r²SCAN response to a field in VASP, with no result, 2 runs: 83 to 98 s each on 16 vCPUs (AMD EPYC)."]}